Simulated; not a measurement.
{"formula": "MgCdGe2P4", "space_group": "I-4", "property": "surface energy and band edges", "of": {"face": "(1 1 0)", "terminations": ["P, with MgGe at 0.14 Å beneath it as cut", "P, with CdGe at 0.12 Å beneath it as cut"]}, "method": {"name": "r²SCAN on a slab, with HSE06 for the band edges that are marked so", "program": "dft", "known_error": "In our tests on ten faces, ionisation energies were on average 0.4 eV off in HSE06 and 0.8 in r²SCAN, and up to 1.1 and 1.7 too low (MgO), and seven faces' affinities 0.3 and 0.4 eV off on average, and up to 0.9 and 1.2; the surface energy is untested."}, "notes": ["The band edges are the crystal's own, and leave out the face's states in the gap, which either side may hold.", "The cut breaks 4.6 Ge–P (2.33 Å), 2.3 Cd–P (2.57 Å) and 2.3 Mg–P (2.53 Å) bonds per nm², for the two new faces together.", "The slab's two sides differ, so its energy and stress are their means, and any pair of numbers is in the order of the terminations.", "The slab is bare and stoichiometric. A learned potential (PET-OMat) chose its cut and starting positions, from which r²SCAN relaxed it, with its middle held. A reconstruction may have been missed.", "The remaining notes are on the crystal's structure and ground state.", "The gap in r²SCAN is typically 20 to 30% too narrow, by our tests."], "values": {"mean_surface_energy_J_per_m2": 0.77, "ionisation_energy_eV": [5.4, 5.6], "electron_affinity_eV": [3.64, 3.85], "ionisation_energy_hse06_eV": [5.64, 5.83], "electron_affinity_hse06_eV": [3.46, 3.65], "empty_surface_states_below_conduction_bottom_eV": 0.7, "mean_tensile_surface_stress_averaged_over_directions_N_per_m": 0.8, "outer_atoms_move_out_from_slab_middle_A": [{"P": 0.3}, {"P": 0.28}]}, "structure": {"cell": {"a": 5.76, "c": 10.725}, "sites": [["Mg", "2a", 0, 0, 0], ["Cd", "2c", 0, 0.5, 0.25], ["Ge", "2b", 0, 0, 0.5], ["Ge", "2d", 0, 0.5, 0.75], ["P", "8g", 0.218, 0.2529, 0.6233]], "relaxed_in": "r²SCAN", "starting_structure": "a calculated one from the Open Quantum Materials Database", "slab": {"atoms": 40, "thickness_A": 20.4, "surface_cell": {"a": 6.73, "b": 6.73, "gamma": 105.6}}}, "ground_state": {"method": "r²SCAN", "program": "dft", "energy_above_hull_meV_per_atom": 0, "magnetic_order": "none"}, "run_times": {"this_property": ["The learned potential PET-OMat, first guess at the structure, which DFT may not use (8 atoms): 9 s on 4 vCPUs (Intel Xeon).", "The learned potential PET-OMat, screening and relaxations of candidate slabs, 3 runs (at most 128 atoms): from 72 s (1 face) to 6.4 min (14 faces) on 16 vCPUs (AMD EPYC), summing to 9.1 min.", "r²SCAN single point, 25 runs: from 14 s (16 atoms, 105 k-points) to 3.6 min (64 atoms, 54 k-points, cell with vacuum) on 16 vCPUs (AMD EPYC), summing to 21 min.", "r²SCAN single point, 10 runs: from 10 s (8 atoms, 60 k-points) to 44 s (16 atoms, 105 k-points) on 4 vCPUs, summing to 3.8 min.", "r²SCAN relaxation in a fixed cell, 7 runs (cell with vacuum): from 16 s (24 atoms, 9 k-points, 6 steps) to 2.0 min (64 atoms, 12 k-points, 7 steps) on 16 vCPUs (AMD EPYC), summing to 6.1 min.", "r²SCAN relaxation in a fixed cell (48 atoms, 6 k-points, cell with vacuum, 7 steps): 2.8 min on 4 vCPUs (Intel Xeon 6975P-C).", "r²SCAN single point with band energies, 4 runs (cell with vacuum): from 44 s (40 atoms, 9 k-points, bands at 20 k-points) to 2.4 min (64 atoms, 15 k-points, bands at 22 k-points) on 16 vCPUs (AMD EPYC), summing to 6.8 min.", "r²SCAN single point with band energies (8 atoms, 4×4×4 k-mesh, bands at 1 k-point): 6 s on 4 vCPUs (AMD EPYC).", "HSE06 single point with band energies (8 atoms, 4×4×4 k-mesh, bands at 2 k-points): 26 s on 16 vCPUs (Intel Xeon).", "HSE06 single point, 4 runs (cell with vacuum): from 2.2 min (24 atoms, 4 k-points) to 33 min (48 atoms, 6 k-points) on 16 vCPUs (AMD EPYC), summing to 85 min.", "Together these used 35 vCPU-hours.", "These runs were for 6 cuts of its faces together."]}}